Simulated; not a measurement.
{"material": "amorphous SiO₂/largely crystalline HfO₂ with an oxide layer of 75% Ga and 25% Ba", "family": "dipole layers between amorphous silica and largely crystalline hafnia", "design": {"dopant": "Ga", "codopant": "Ba", "share": 25}, "added_cations_1e14_per_cm2": {"Ba": 1.81, "Ga": 5.44}, "method": "Learned potentials made this structure. NEP89 quenched the two films, and PET-MAD relaxed them, and then, with every mass set to 25 u, melted the middle of the stack at 5000 K, held it at 3200 K for 4.5 ps, cooled it to 1400 K in 9 ps and then to 100 K, and relaxed it. r²SCAN at 500 eV (PAW, Γ point, dipole correction) then relaxed it for up to 12 steps, towards 0.12 eV/Å. Atoms tagged 0 stayed where the potentials put them, and those tagged 2 moved as one body. The undoped stacks' and crystalline oxides' values were calculated beforehand in the DFT code, with the same PAW files. A threshold shift is the vacuum step of a blank, which is the same stack with a layer of HfO₂, less this stack's.", "check_against_measurements": "This method missed its check: for six elements, differences between mean shifts were 0.32 V off, where 0.25 was allowed and predicting no change gives 0.44. That supports a large change's direction, and not its size. The other quantities are unchecked. No measured shift was compared for Ba. No measured shift was compared for Ga.", "limits": "There is no silicon channel, gate metal or fixed charge, and the layer was put at the interface by hand. The potentials have no explicit long-range electrostatics. PET-MAD's energies favour large dipoles more than r²SCAN's do, so it probably exaggerates differences between layers. The slab's free faces can set its gap. The melt's height is fixed by an assumed volume for each oxide, which the added thickness mostly repeats.", "note": "This is one small glass. Its step scatters from glass to glass by 0.6 to 1.2 V, depending on the layer, so only the mean of many is a prediction. A state's shares are as the DFT code divides it among the atoms, and another division would give other shares.", "zero_of_the_shifts": "The blank only adds HfO₂ to HfO₂, which should shift nothing, yet its vacuum step lies 0.26 ± 0.05 V from that of the stack with no layer, for an unknown cause. So the zero of these shifts is unsure by about that much, and those from the blank were mostly more negative than the measured ones.", "threshold_shift_of_all_cells_V": {"mean": -0.39, "standard_error": 0.079, "cells": 128, "mean_from_the_stack_with_no_layer": -0.126}, "r2SCAN": {"vacuum_step_hafnia_less_silica_eV": -2.229, "slab_gap_eV": 3.57, "highest_filled_state_shares": {"O": 0.91, "Si": 0.01, "Hf": 0.0, "Ga": 0.03, "Ba": 0.04}, "lowest_empty_state_shares": {"O": 0.4, "Si": 0.0, "Hf": 0.6, "Ga": 0.0, "Ba": 0.0}, "threshold_shift_V": 0.368, "largest_force_left_eV_per_angstrom": 0.1, "dopants": {"Ba": {"effective_coordination_number": 5.76, "oxygen_bond_angstrom": 2.711, "share_of_its_oxygens_on_Si": 0.85, "share_of_its_oxygens_on_Hf": 0.0}, "Ga": {"effective_coordination_number": 3.84, "oxygen_bond_angstrom": 1.852, "share_of_its_oxygens_on_Si": 0.22, "share_of_its_oxygens_on_Hf": 0.61}}, "Si_O_Si_bridges": 47, "oxygens_on_one_Si": 4, "O_O_bonds": 0}, "structure_from_the_learned_potentials": {"cell_angstrom": [10.5, 10.5, 29.0], "elements": "O O O O Si O Si O O O O O Si O O Si Si Si O Si Si O O O Si O Si O O Si O O O Si O O O O O Si Si O O Si O O O O O Si Si O O O O O O Si Si O Si O O O Si Si O O Si O O Si O Hf Hf O O O O O O O O O O O O Hf O O Hf Hf O O O Hf Hf O O Hf O Hf Hf O Hf Hf Hf Hf O O Hf O Hf O O O O O O O O O O Hf O O O O Hf Hf Hf Hf O O O O Hf O Hf O O Hf O O Ga O O Ga Ga O O Ba O Ga Ga Ba O O O O O O Ga", "tags": "0100111100100001010001101111000100100000111011001000101111110001101011012121122222111221122212221112111211211122221211112111212221121222222121111111111111111111111", "positions_angstrom": [[7.958, 3.794, 7.706], [6.205, 8.362, 9.994], [5.118, 6.359, 5.406], [9.864, 5.05, 6.155], [2.944, 9.558, 9.864], [0.936, 2.846, 9.942], [3.814, 4.896, 10.542], [3.982, 9.238, 11.244], [9.252, 0.925, 7.857], [0.346, 1.408, 5.724], [4.536, 3.748, 11.51], [6.62, 9.999, 7.72], [1.799, 3.466, 8.668], [5.679, 4.941, 7.494], [5.818, 0.955, 5.547], [0.581, 8.326, 11.743], [1.825, 1.175, 6.402], [5.27, 8.961, 12.176], [1.164, 7.209, 6.612], [4.845, 2.131, 6.097], [5.746, 4.946, 5.862], [6.442, 3.489, 9.739], [6.688, 2.345, 11.988], [1.703, 10.051, 6.407], [0.995, 1.305, 10.514], [4.601, 9.224, 13.648], [6.319, 6.766, 10.716], [4.953, 5.988, 10.139], [5.318, 7.782, 7.735], [0.31, 5.913, 7.186], [3.46, 8.271, 6.061], [0.833, 1.364, 12.162], [8.858, 8.914, 8.886], [5.643, 9.071, 8.669], [1.025, 7.113, 12.737], [2.117, 8.838, 8.486], [7.311, 4.863, 5.397], [4.976, 3.59, 5.345], [1.847, 2.175, 7.69], [2.095, 8.552, 6.887], [9.09, 7.404, 9.43], [10.441, 9.45, 12.739], [7.77, 0.628, 10.091], [9.296, 1.217, 6.228], [10.339, 5.881, 17.747], [3.2, 4.04, 9.301], [4.357, 10.012, 8.986], [9.771, 6.56, 8.212], [7.81, 6.543, 9.964], [6.4, 3.652, 8.178], [5.002, 7.804, 6.135], [8.697, 2.614, 5.651], [9.941, 7.556, 10.829], [8.28, 0.032, 5.678], [1.714, 8.875, 10.827], [8.707, 0.893, 12.551], [2.645, 5.598, 11.392], [8.98, 0.026, 9.164], [7.378, 0.876, 11.649], [1.24, 4.638, 13.421], [6.719, 10.214, 6.082], [3.318, 1.574, 5.824], [5.481, 2.404, 7.607], [10.321, 0.318, 10.035], [10.198, 0.527, 13.071], [8.514, 4.124, 6.209], [2.452, 0.674, 10.185], [6.064, 8.851, 5.458], [6.17, 3.729, 11.294], [6.028, 7.511, 12.183], [1.253, 4.799, 7.919], [2.124, 5.917, 12.903], [6.349, 2.395, 21.831], [8.916, 9.197, 19.475], [7.814, 2.392, 23.224], [7.74, 1.503, 16.029], [7.768, 4.197, 19.948], [1.096, 5.895, 21.834], [1.096, 9.399, 21.831], [1.099, 2.398, 21.841], [9.072, 9.408, 21.633], [3.86, 7.649, 23.59], [5.467, 5.812, 18.134], [8.082, 4.75, 17.568], [6.279, 10.288, 12.097], [6.666, 4.14, 23.653], [3.823, 9.409, 21.634], [0.908, 7.731, 17.848], [4.94, 0.78, 20.064], [3.858, 4.147, 23.6], [5.236, 7.643, 22.124], [7.818, 5.892, 23.222], [10.371, 4.077, 19.711], [1.421, 7.648, 23.643], [9.074, 2.396, 21.642], [5.23, 0.645, 22.123], [6.437, 3.911, 18.412], [7.759, 7.364, 18.953], [8.817, 6.111, 14.867], [10.48, 0.648, 22.126], [2.413, 0.828, 19.72], [6.039, 8.006, 17.871], [3.735, 9.66, 19.598], [6.671, 7.643, 23.649], [3.999, 5.837, 19.531], [6.436, 0.65, 17.232], [7.819, 9.396, 23.22], [3.696, 2.388, 19.472], [9.948, 0.594, 19.989], [10.361, 3.631, 15.832], [2.568, 5.895, 23.22], [6.346, 9.394, 21.834], [2.567, 2.396, 23.228], [9.106, 4.147, 23.597], [4.948, 2.416, 17.737], [1.414, 0.645, 23.652], [10.361, 0.996, 14.591], [5.099, 4.04, 19.988], [2.834, 2.52, 14.863], [7.335, 2.048, 18.621], [9.105, 0.644, 23.598], [10.058, 1.84, 17.761], [2.668, 4.185, 19.717], [8.942, 5.78, 19.392], [6.663, 0.645, 23.649], [4.795, 7.743, 19.879], [3.856, 0.648, 23.596], [1.418, 4.149, 23.655], [10.483, 7.648, 22.121], [9.056, 2.428, 19.496], [1.074, 0.467, 18.22], [10.482, 4.144, 22.129], [6.645, 9.152, 16.285], [9.073, 5.898, 21.637], [9.11, 7.649, 23.59], [3.826, 5.893, 21.637], [2.567, 9.4, 23.218], [3.823, 2.4, 21.642], [5.23, 4.141, 22.128], [2.261, 2.559, 17.831], [6.347, 5.891, 21.838], [1.44, 4.429, 18.168], [2.33, 6.328, 18.555], [4.535, 7.607, 16.282], [9.5, 1.891, 15.941], [10.137, 9.383, 17.889], [1.998, 9.039, 18.875], [9.286, 5.189, 16.233], [3.36, 1.603, 16.358], [2.165, 0.245, 16.673], [7.273, 9.843, 18.653], [3.719, 1.245, 12.797], [4.853, 0.599, 15.76], [3.036, 6.664, 15.698], [4.995, 9.218, 15.396], [9.201, 5.472, 12.664], [4.834, 9.639, 17.994], [2.308, 4.968, 16.34], [6.783, 5.138, 11.725], [3.282, 6.261, 13.941], [1.595, 7.699, 16.085], [10.17, 7.52, 19.931], [1.603, 3.832, 15.02]]}, "structure_after_r2SCAN": {"cell_angstrom": [10.5, 10.5, 29.0], "elements": "O O O O Si O Si O O O O O Si O O Si Si Si O Si Si O O O Si O Si O O Si O O O Si O O O O O Si Si O O Si O O O O O Si Si O O O O O O Si Si O Si O O O Si Si O O Si O O Si O Hf Hf O O O O O O O O O O O O Hf O O Hf Hf O O O Hf Hf O O Hf O Hf Hf O Hf Hf Hf Hf O O Hf O Hf O O O O O O O O O O Hf O O O O Hf Hf Hf Hf O O O O Hf O Hf O O Hf O O Ga O O Ga Ga O O Ba O Ga Ga Ba O O O O O O Ga", "tags": "0100111100100001010001101111000100100000111011001000101111110001101011012121122222111221122212221112111211211122221211112111212221121222222121111111111111111111111", "positions_angstrom": [[7.958, 3.794, 7.706], [6.204, 8.356, 9.994], [5.118, 6.359, 5.406], [9.864, 5.05, 6.155], [2.953, 9.541, 9.855], [0.945, 2.839, 9.944], [3.831, 4.883, 10.492], [4.021, 9.257, 11.243], [9.252, 0.925, 7.857], [0.346, 1.408, 5.724], [4.545, 3.752, 11.486], [6.62, 9.999, 7.72], [1.799, 3.466, 8.668], [5.679, 4.941, 7.494], [5.818, 0.955, 5.547], [0.622, 8.266, 11.728], [1.825, 1.175, 6.402], [5.307, 8.929, 12.164], [1.164, 7.209, 6.612], [4.845, 2.131, 6.097], [5.746, 4.946, 5.862], [6.457, 3.469, 9.736], [6.676, 2.311, 11.974], [1.703, 10.051, 6.407], [1.003, 1.287, 10.494], [4.647, 9.167, 13.641], [6.332, 6.748, 10.702], [4.974, 5.975, 10.11], [5.318, 7.782, 7.735], [0.31, 5.913, 7.186], [3.46, 8.271, 6.061], [0.845, 1.327, 12.136], [8.858, 8.914, 8.886], [5.643, 9.071, 8.669], [1.068, 7.054, 12.725], [2.117, 8.838, 8.486], [7.311, 4.863, 5.397], [4.976, 3.59, 5.345], [1.847, 2.175, 7.69], [2.095, 8.552, 6.887], [9.102, 7.404, 9.424], [10.431, 9.388, 12.682], [7.788, 0.621, 10.092], [9.296, 1.217, 6.228], [10.573, 5.65, 17.64], [3.227, 4.006, 9.263], [4.357, 10.012, 8.986], [9.771, 6.56, 8.212], [7.823, 6.544, 9.962], [6.4, 3.652, 8.178], [5.002, 7.804, 6.135], [8.697, 2.614, 5.651], [9.988, 7.506, 10.801], [8.28, 0.032, 5.678], [1.767, 8.832, 10.841], [8.743, 0.896, 12.543], [2.624, 5.576, 11.294], [8.99, 0.022, 9.158], [7.407, 0.858, 11.652], [1.312, 4.558, 13.353], [6.719, 10.214, 6.082], [3.318, 1.574, 5.824], [5.481, 2.404, 7.607], [10.343, 0.293, 10.01], [10.232, 0.462, 13.028], [8.514, 4.124, 6.209], [2.458, 0.655, 10.166], [6.064, 8.851, 5.458], [6.18, 3.711, 11.287], [6.054, 7.476, 12.172], [1.253, 4.799, 7.919], [2.172, 5.853, 12.836], [6.586, 2.134, 21.742], [9.124, 8.925, 19.387], [8.05, 2.132, 23.135], [7.893, 1.378, 16.053], [8.016, 3.968, 19.906], [1.333, 5.635, 21.745], [1.333, 9.139, 21.742], [1.336, 2.138, 21.752], [9.308, 9.148, 21.544], [4.097, 7.388, 23.501], [5.704, 5.55, 18.042], [8.374, 4.43, 17.526], [6.335, 10.249, 12.107], [6.903, 3.88, 23.564], [4.06, 9.149, 21.546], [1.146, 7.474, 17.752], [5.182, 0.509, 19.965], [4.095, 3.886, 23.512], [5.473, 7.383, 22.036], [8.055, 5.632, 23.134], [10.632, 3.855, 19.624], [1.658, 7.387, 23.554], [9.311, 2.136, 21.553], [5.467, 0.385, 22.034], [6.69, 3.671, 18.362], [8.017, 7.106, 18.809], [8.888, 5.867, 14.814], [10.717, 0.388, 22.037], [2.664, 0.59, 19.569], [6.285, 7.783, 17.741], [3.955, 9.397, 19.514], [6.908, 7.383, 23.56], [4.239, 5.586, 19.427], [6.608, 0.467, 17.232], [8.055, 9.136, 23.131], [3.961, 2.14, 19.359], [10.188, 0.33, 19.901], [10.594, 3.45, 15.817], [2.805, 5.635, 23.131], [6.582, 9.134, 21.746], [2.804, 2.136, 23.139], [9.343, 3.887, 23.508], [5.279, 2.231, 17.743], [1.651, 0.385, 23.563], [10.442, 0.859, 14.554], [5.338, 3.806, 19.929], [2.89, 2.287, 14.69], [7.584, 1.772, 18.652], [9.342, 0.384, 23.509], [10.308, 1.632, 17.702], [2.916, 3.922, 19.57], [9.197, 5.523, 19.315], [6.9, 0.385, 23.56], [5.026, 7.485, 19.795], [4.093, 0.388, 23.508], [1.654, 3.889, 23.566], [10.72, 7.388, 22.032], [9.303, 2.197, 19.43], [1.257, 0.175, 18.143], [10.719, 3.884, 22.04], [6.825, 9.003, 16.183], [9.31, 5.638, 21.548], [9.347, 7.389, 23.501], [4.062, 5.633, 21.548], [2.804, 9.14, 23.129], [4.06, 2.14, 21.554], [5.467, 3.881, 22.039], [2.567, 2.319, 17.665], [6.584, 5.631, 21.749], [1.682, 4.176, 18.028], [2.556, 6.074, 18.459], [4.782, 7.374, 16.166], [9.657, 1.74, 15.93], [10.333, 9.108, 17.808], [2.209, 8.794, 18.794], [9.479, 4.976, 16.152], [3.369, 1.318, 16.162], [2.199, -0.038, 16.508], [7.462, 9.559, 18.577], [3.826, 1.215, 12.592], [4.97, 0.435, 15.798], [3.278, 6.45, 15.588], [5.142, 9.07, 15.357], [9.254, 5.397, 12.558], [5.014, 9.368, 17.894], [2.55, 4.749, 16.208], [6.803, 5.115, 11.713], [3.404, 6.13, 13.801], [1.839, 7.476, 16.003], [10.397, 7.27, 19.861], [1.755, 3.676, 14.884]]}, "run_times": ["melt and quench of 2 cells with the learned potential PET-MAD, 64 runs (163 atoms): 2,168 to 7,586 s each on 4 vCPUs (AMD EPYC, Intel Xeon).", "r²SCAN relaxation, 128 runs (163 atoms): 116 to 710 s each on 16 vCPUs (AMD EPYC, Intel Xeon).", "HSE06 single point, 4 runs (163 atoms): 454 to 679 s each on 16 vCPUs (AMD EPYC)."]}